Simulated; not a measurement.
{"subject": "A step of wet etching: the Si–O bond of Si(OH)₃–OSi(OSiH₃)₃, attacked in water by water, with 3 further water molecules", "context": "The cluster is a free molecule that stands for one site of SiO₂, with no lattice to hold it. The etchant is met in rinses and every aqueous bath. Clusters and etchants are crossed systematically, so this needn't be a workable etch, and one step's rate isn't a film's etch rate.", "cluster_smiles": "O[Si:1](O)(O)[O:2][Si](O[SiH3])(O[SiH3])O[SiH3]", "etchant_smiles": "[OH2:3]", "numbered_atoms": "1 is the centre, 2 leaves it, and 3 or an atom like it attacks. Protons on N, O, S and halogens are free to move, so the names are of the starting forms.", "total_charge": 0, "method": {"search": "A learned potential (OrbMol-v2), with a correction for the solvent that we fitted to DFT, searched at random for the complexes, intermediates and saddles, with protons passing directly or by way of the other molecules. It kept only paths on which the named etchant breaks the named bond, though a water may bind the centre too, and which leave the cluster's other bonds whole. So an attack by another of the molecules, on another bond or on a capping group may be faster. Most of that search ran on a quicker network that we taught to copy the potential, which then refined the lowest. All structures are closed shells, so no path by way of radicals, or of the solid's own electrons and holes, was searched.", "structures_and_vibrations": "B3LYP-D4 in PySCF, in a C-PCM continuum of water with SMD's radii (but at least 2 Å for metals), then converged the lowest candidates, followed each saddle downhill to both its ends by relaxations in short steps, and gave the vibrations, by differences of its forces. Its basis is def2-SVP on H to F, and def2-TZVP on heavier atoms without the main groups' f functions, with diffuse functions on N, chalcogens and halogens. Every structure, vibration and energy here is from DFT or beyond. ", "energies": "Final energies are single points by PySCF, in the def2-TZVPD basis with density fitting, in SMD's continuum of water at 25 °C, with SMD18's radii for Br and I and at least 2 Å for each metal. Elements past Kr have def2's scalar-relativistic core potentials, and there is no other relativity, no spin–orbit coupling and no counterpoise correction. The second continuum is C-PCM, with 1.2 times the van der Waals radii (1.32 Å for H, and at least 2.4 Å for metals) and no surface tensions. The values in a vacuum are on the same structures. There most ions with two or more negative charges don't bind their last electrons, which only the basis holds in. CCSD(T) is a composite estimate of its basis limit in a vacuum, with ωB97M-V's solvation energy added: Hartree–Fock in quadruple zeta, MP2's correlation extrapolated from triple and quadruple zeta (both by PySCF), and Psi4's DLPNO-CCSD(T) less its local MP2 in triple zeta, with its normal cut-offs, but for a tight one on pairs and looser ones on triples. The bases are jun-cc-pV(n+d)Z for H, B to F and Al to Cl, cc-pwCVnZ for the d block, and aug-cc-pwCVnZ less its highest diffuse shell for the heavier p block, with core potentials from Cu on. The d block's outer cores and the heavier p block's d shells are correlated, and other cores are frozen. On 14 small reactions of ours, the local approximation was 0.014 eV (0.6% of their mean size) from canonical CCSD(T) on average, and at most 0.04 eV (3%), and bound every complex a little too weakly.", "charges_and_bond_orders": "Charges, Wiberg's bond orders (both in intrinsic atomic orbitals) and frontier levels are ωB97M-V's in SMD. Atoms are numbered by their lines in that point's own structure, and angles are in degrees.", "free_energies": "A free energy adds to each method's energy the zero-point and thermal terms of a rigid rotor and harmonic oscillator, with Grimme's free-rotor entropy for soft modes, at 1 mol/L. Each state is the lowest arrangement that was found for it, with no symmetry number or entropy of conformers, so values are for one bond. Changes of conformer and of hydrogen bonds, the moves of protons away from an intermediate's centre or within the reactants' and products' complexes, and a metal's uptake of water are all taken to be fast.", "barriers_and_rates": "The barrier is the largest rise in free energy along the path, from the separate reactants, their complex, or any intermediate that is reached before that rise's top. B3LYP-D4, with estimated thermal terms, judges which minima off the path are so reached. But where such a minimum seemed deep enough to raise the barrier, and its way in lay within about 30 kJ/mol of that top, ωB97M-V at 25 °C settles it for all methods. Every method's barrier is along the path that is lowest by ωB97M-V, which needn't be its own lowest. Rates are Eyring's, with no tunnelling or recrossing. The continuum is that of pure water at 25 °C at every temperature, which is a rough stand-in for a hot or concentrated bath, and its own entropy is counted in the energy. Bringing molecules together costs a gas's entropy here, so a barrier from the separate reactants probably grows too fast with temperature, by roughly 15 kJ/mol in 100 K, and these rates give no reliable activation energy."}, "known_errors": "These calculations missed their check against measurements, in every method. On 31 measured rates of molecules in water, ωB97M-V's barriers are 13 kJ/mol (17%) off on average, which is over a hundredfold in rate. It orders 49 of 53 clearly different pairs of molecules' rates rightly, but its differences are about as far off as the measured ones are large. Against 19 etch rates of Si, Ge and their compounds, each taken as one site's barrier, it's 27 kJ/mol (30%) off, and orders only 16 of 21 clear pairs rightly, so it doesn't predict selectivities. Its 22 activation energies are 30 kJ/mol (51%) too low on average. No molecule tested an oxidation, fluoride's attack on Si, or any bond of Si or Ge but Si–O, and nothing tested HfO₂, ZrO₂, a low-k film or any III–V compound but AlN. For Si–O bonds, ωB97M-V's barriers are 13 kJ/mol (19%) too high on average for four methylsiloxanes with H₃O⁺ and OH⁻, but 30 (30%) too low against six etch rates of silica. In our own tests, three new searches in place of the one, with an earlier and less thorough way of following them up, moved 102 barriers by 4 kJ/mol (6%) on average, 13 of them by over 10, and by at most 26. Converging and vibrating the structures again in a triple-zeta basis on every atom moved 21 smaller cases' barriers by 1.2 kJ/mol (1.4%) on average, and by at most 4. The forces leave out the grid's response. Adding it, on a finer grid, moved 34 structures' free energies by 0.3 kJ/mol on average (0.4% of a typical barrier), and by at most 3.", "separate_reactants": {"about": "The zero of every level is the cluster alone at 1 mol/L, and the etchant together with its waters at 13.8 mol/L, which is pure water's 55.3 shared among such clusters, each in the continuum.", "cluster": {"centre": "Si2", "centre's_charge": 1.96, "centre's_neighbours": [{"atoms": "Si2–O5", "group": "O(Si), which leaves", "length_ang": 1.629, "bond_order": 0.7, "charge": -1.02, "hydrogen_bonds_accepted": 0}, {"atoms": "Si2–O1", "group": "OH", "length_ang": 1.63, "bond_order": 0.77, "charge": -0.9, "hydrogen_bonds_accepted": 0, "angle_from_the_leaving_atom": 112}, {"atoms": "Si2–O3", "group": "OH", "length_ang": 1.629, "bond_order": 0.77, "charge": -0.9, "hydrogen_bonds_accepted": 0, "angle_from_the_leaving_atom": 112}, {"atoms": "Si2–O4", "group": "OH", "length_ang": 1.637, "bond_order": 0.74, "charge": -0.9, "hydrogen_bonds_accepted": 0, "angle_from_the_leaving_atom": 103}], "highest_filled_eV": -11.056, "lowest_empty_eV": 0.584}, "etchant_with_its_waters": {"molecules": "4 H₂O", "highest_filled_eV": -11.552}}, "mechanism": "associative: the centre takes a new group, and the bond breaks afterwards", "lowest_path_found": [{"point": "the reactants' complex", "molecules": "Si₅H₁₂O₇ + 4 H₂O", "free_energy_at_25_C_kJ_per_mol": {"ωB97M-V": 13.2, "PBE0-D3(BJ)": 8.1, "r²SCAN-D4": 6.8, "LC-ωPBE-D3(BJ)": 14.6, "ωB97M-V in C-PCM": 13.2}, "energy_without_thermal_terms_by_ωB97M-V_kJ_per_mol": -46.9, "centre": "Si2", "centre's_charge": 1.95, "centre's_neighbours": [{"atoms": "Si2–O5", "group": "O(Si), which leaves", "length_ang": 1.637, "bond_order": 0.68, "charge": -1.01, "hydrogen_bonds_accepted": 0}, {"atoms": "Si2–O1", "group": "OH", "length_ang": 1.628, "bond_order": 0.77, "charge": -0.93, "hydrogen_bonds_accepted": 0, "angle_from_the_leaving_atom": 110}, {"atoms": "Si2–O3", "group": "OH", "length_ang": 1.634, "bond_order": 0.75, "charge": -0.91, "hydrogen_bonds_accepted": 0, "angle_from_the_leaving_atom": 105}, {"atoms": "Si2–O4", "group": "OH", "length_ang": 1.627, "bond_order": 0.78, "charge": -0.94, "hydrogen_bonds_accepted": 0, "angle_from_the_leaving_atom": 109}]}, {"point": "saddle 1", "what": "Between the two ends of its descents, Si2–O14 forms.", "unstable_mode_per_cm": "107i", "that_mode_mostly_changes": ["Si2–O14"], "free_energy_at_25_C_kJ_per_mol": {"ωB97M-V": 46.9, "PBE0-D3(BJ)": 51.9, "r²SCAN-D4": 47.0, "LC-ωPBE-D3(BJ)": 53.1, "ωB97M-V in C-PCM": 47.5}, "energy_without_thermal_terms_by_ωB97M-V_kJ_per_mol": -16.0, "note": "By ωB97M-V, with the thermal terms, it lies under a neighbouring minimum, and so is no barrier from that side.", "centre": "Si2", "centre's_charge": 1.89, "centre's_neighbours": [{"atoms": "Si2–O5", "group": "O(Si), which leaves", "length_ang": 1.686, "bond_order": 0.62, "charge": -1.03, "hydrogen_bonds_accepted": 0}, {"atoms": "Si2–O1", "group": "OH", "length_ang": 1.664, "bond_order": 0.7, "charge": -0.88, "hydrogen_bonds_accepted": 1, "angle_from_the_leaving_atom": 100}, {"atoms": "Si2–O3", "group": "OH", "length_ang": 1.653, "bond_order": 0.73, "charge": -0.91, "hydrogen_bonds_accepted": 0, "angle_from_the_leaving_atom": 100}, {"atoms": "Si2–O4", "group": "OH", "length_ang": 1.629, "bond_order": 0.76, "charge": -0.9, "hydrogen_bonds_accepted": 0, "angle_from_the_leaving_atom": 98}, {"atoms": "Si2–O14", "group": "OH₂", "length_ang": 2.287, "bond_order": 0.21, "charge": -0.73, "hydrogen_bonds_accepted": 0, "angle_from_the_leaving_atom": 176}]}, {"point": "intermediate 1", "what": "an adduct", "molecules": "Si₅H₁₄O₈ + 3 H₂O", "free_energy_at_25_C_kJ_per_mol": {"ωB97M-V": 47.3, "PBE0-D3(BJ)": 51.6, "r²SCAN-D4": 46.2, "LC-ωPBE-D3(BJ)": 51.9, "ωB97M-V in C-PCM": 49.5}, "energy_without_thermal_terms_by_ωB97M-V_kJ_per_mol": -20.5, "centre": "Si2", "centre's_charge": 1.88, "centre's_neighbours": [{"atoms": "Si2–O5", "group": "O(Si), which leaves", "length_ang": 1.716, "bond_order": 0.59, "charge": -1.03, "hydrogen_bonds_accepted": 0}, {"atoms": "Si2–O1", "group": "OH", "length_ang": 1.678, "bond_order": 0.68, "charge": -0.88, "hydrogen_bonds_accepted": 1, "angle_from_the_leaving_atom": 96}, {"atoms": "Si2–O3", "group": "OH", "length_ang": 1.664, "bond_order": 0.72, "charge": -0.92, "hydrogen_bonds_accepted": 0, "angle_from_the_leaving_atom": 96}, {"atoms": "Si2–O4", "group": "OH", "length_ang": 1.642, "bond_order": 0.74, "charge": -0.9, "hydrogen_bonds_accepted": 0, "angle_from_the_leaving_atom": 94}, {"atoms": "Si2–O14", "group": "OH₂", "length_ang": 2.03, "bond_order": 0.32, "charge": -0.7, "hydrogen_bonds_accepted": 0, "angle_from_the_leaving_atom": 178}]}, {"point": "saddle 2", "what": "Between the two ends of its descents, H33 moves from O1 to O15.", "unstable_mode_per_cm": "351i", "that_mode_mostly_changes": ["O15–H33", "O1–H33"], "free_energy_at_25_C_kJ_per_mol": {"ωB97M-V": 75.0, "PBE0-D3(BJ)": 73.9, "r²SCAN-D4": 65.4, "LC-ωPBE-D3(BJ)": 72.5, "ωB97M-V in C-PCM": 79.1}, "energy_without_thermal_terms_by_ωB97M-V_kJ_per_mol": 10.5, "note": "By ωB97M-V, with the thermal terms, it lies under a neighbouring minimum, and so is no barrier from that side.", "centre": "Si2", "centre's_charge": 1.88, "centre's_neighbours": [{"atoms": "Si2–O5", "group": "O(Si), which leaves", "length_ang": 1.775, "bond_order": 0.51, "charge": -1.01, "hydrogen_bonds_accepted": 1}, {"atoms": "Si2–O1", "group": "OH₂", "length_ang": 1.762, "bond_order": 0.53, "charge": -0.75, "hydrogen_bonds_accepted": 0, "angle_from_the_leaving_atom": 86}, {"atoms": "Si2–O3", "group": "OH", "length_ang": 1.733, "bond_order": 0.61, "charge": -0.96, "hydrogen_bonds_accepted": 0, "angle_from_the_leaving_atom": 176}, {"atoms": "Si2–O4", "group": "OH", "length_ang": 1.677, "bond_order": 0.68, "charge": -0.88, "hydrogen_bonds_accepted": 0, "angle_from_the_leaving_atom": 89}, {"atoms": "Si2–O16", "group": "OH", "length_ang": 1.676, "bond_order": 0.71, "charge": -0.92, "hydrogen_bonds_accepted": 0, "angle_from_the_leaving_atom": 91}], "other_changing_bonds": [{"atoms": "O1–H33", "length_ang": 1.165, "bond_order": 0.45}, {"atoms": "O15–H33", "length_ang": 1.251, "bond_order": 0.38}]}, {"point": "intermediate 2", "what": "an adduct", "molecules": "Si₅H₁₃O₈⁻ + H₃O⁺ + 2 H₂O", "free_energy_at_25_C_kJ_per_mol": {"ωB97M-V": 76.9, "PBE0-D3(BJ)": 76.4, "r²SCAN-D4": 68.6, "LC-ωPBE-D3(BJ)": 76.1, "ωB97M-V in C-PCM": 85.4}, "energy_without_thermal_terms_by_ωB97M-V_kJ_per_mol": 4.2, "centre": "Si2", "centre's_charge": 1.87, "centre's_neighbours": [{"atoms": "Si2–O5", "group": "O(Si), which leaves", "length_ang": 1.799, "bond_order": 0.49, "charge": -1.01, "hydrogen_bonds_accepted": 1}, {"atoms": "Si2–O1", "group": "OH", "length_ang": 1.747, "bond_order": 0.6, "charge": -0.96, "hydrogen_bonds_accepted": 0, "angle_from_the_leaving_atom": 176}, {"atoms": "Si2–O3", "group": "OH", "length_ang": 1.688, "bond_order": 0.66, "charge": -0.88, "hydrogen_bonds_accepted": 0, "angle_from_the_leaving_atom": 88}, {"atoms": "Si2–O4", "group": "OH", "length_ang": 1.684, "bond_order": 0.7, "charge": -0.92, "hydrogen_bonds_accepted": 0, "angle_from_the_leaving_atom": 90}, {"atoms": "Si2–O15", "group": "OH", "length_ang": 1.712, "bond_order": 0.61, "charge": -0.84, "hydrogen_bonds_accepted": 1, "angle_from_the_leaving_atom": 88}], "imaginary_modes_counted_as_real_per_cm": ["19i"]}, {"point": "saddle 3", "what": "Between the two ends of its descents, H32 moves from O14 to O5.", "unstable_mode_per_cm": "503i", "that_mode_mostly_changes": ["O14–H32", "O5–H32"], "free_energy_at_25_C_kJ_per_mol": {"ωB97M-V": 77.1, "PBE0-D3(BJ)": 76.1, "r²SCAN-D4": 67.5, "LC-ωPBE-D3(BJ)": 77.0, "ωB97M-V in C-PCM": 79.1}, "energy_without_thermal_terms_by_ωB97M-V_kJ_per_mol": 11.1, "centre": "Si2", "centre's_charge": 1.87, "centre's_neighbours": [{"atoms": "Si2–O5", "group": "OH(Si), which leaves", "length_ang": 1.891, "bond_order": 0.4, "charge": -0.9, "hydrogen_bonds_accepted": 0}, {"atoms": "Si2–O1", "group": "OH", "length_ang": 1.73, "bond_order": 0.63, "charge": -0.95, "hydrogen_bonds_accepted": 0, "angle_from_the_leaving_atom": 176}, {"atoms": "Si2–O3", "group": "OH", "length_ang": 1.672, "bond_order": 0.68, "charge": -0.87, "hydrogen_bonds_accepted": 0, "angle_from_the_leaving_atom": 84}, {"atoms": "Si2–O4", "group": "OH", "length_ang": 1.686, "bond_order": 0.68, "charge": -0.88, "hydrogen_bonds_accepted": 1, "angle_from_the_leaving_atom": 86}, {"atoms": "Si2–O15", "group": "OH", "length_ang": 1.685, "bond_order": 0.68, "charge": -0.88, "hydrogen_bonds_accepted": 1, "angle_from_the_leaving_atom": 86}], "other_changing_bonds": [{"atoms": "O5–H32", "length_ang": 1.172, "bond_order": 0.44}, {"atoms": "O14–H32", "length_ang": 1.249, "bond_order": 0.38}]}, {"point": "intermediate 3", "what": "an adduct", "molecules": "Si₅H₁₄O₈ + 3 H₂O", "free_energy_at_25_C_kJ_per_mol": {"ωB97M-V": 73.9, "PBE0-D3(BJ)": 78.3, "r²SCAN-D4": 71.2, "LC-ωPBE-D3(BJ)": 75.6, "ωB97M-V in C-PCM": 73.8}, "energy_without_thermal_terms_by_ωB97M-V_kJ_per_mol": 8.1, "centre": "Si2", "centre's_charge": 1.88, "centre's_neighbours": [{"atoms": "Si2–O5", "group": "OH(Si), which leaves", "length_ang": 1.974, "bond_order": 0.33, "charge": -0.85, "hydrogen_bonds_accepted": 0}, {"atoms": "Si2–O1", "group": "OH", "length_ang": 1.668, "bond_order": 0.71, "charge": -0.92, "hydrogen_bonds_accepted": 0, "angle_from_the_leaving_atom": 84}, {"atoms": "Si2–O3", "group": "OH", "length_ang": 1.714, "bond_order": 0.65, "charge": -0.94, "hydrogen_bonds_accepted": 0, "angle_from_the_leaving_atom": 177}, {"atoms": "Si2–O4", "group": "OH", "length_ang": 1.67, "bond_order": 0.68, "charge": -0.88, "hydrogen_bonds_accepted": 0, "angle_from_the_leaving_atom": 82}, {"atoms": "Si2–O16", "group": "OH", "length_ang": 1.674, "bond_order": 0.68, "charge": -0.88, "hydrogen_bonds_accepted": 1, "angle_from_the_leaving_atom": 84}]}, {"point": "saddle 4", "what": "Between the two ends of its descents, Si2–O5 breaks.", "unstable_mode_per_cm": "131i", "that_mode_mostly_changes": ["Si2–O5"], "free_energy_at_25_C_kJ_per_mol": {"ωB97M-V": 71.8, "PBE0-D3(BJ)": 78.3, "r²SCAN-D4": 71.6, "LC-ωPBE-D3(BJ)": 76.5, "ωB97M-V in C-PCM": 72.1}, "energy_without_thermal_terms_by_ωB97M-V_kJ_per_mol": 10.8, "note": "By ωB97M-V, with the thermal terms, it lies under a neighbouring minimum, and so is no barrier from that side.", "centre": "Si2", "centre's_charge": 1.91, "centre's_neighbours": [{"atoms": "Si2–O5", "group": "OH(Si), which leaves", "length_ang": 2.265, "bond_order": 0.19, "charge": -0.87, "hydrogen_bonds_accepted": 0}, {"atoms": "Si2–O1", "group": "OH", "length_ang": 1.653, "bond_order": 0.73, "charge": -0.91, "hydrogen_bonds_accepted": 0, "angle_from_the_leaving_atom": 79}, {"atoms": "Si2–O3", "group": "OH", "length_ang": 1.681, "bond_order": 0.69, "charge": -0.93, "hydrogen_bonds_accepted": 0, "angle_from_the_leaving_atom": 177}, {"atoms": "Si2–O4", "group": "OH", "length_ang": 1.654, "bond_order": 0.71, "charge": -0.87, "hydrogen_bonds_accepted": 0, "angle_from_the_leaving_atom": 77}, {"atoms": "Si2–O16", "group": "OH", "length_ang": 1.658, "bond_order": 0.7, "charge": -0.88, "hydrogen_bonds_accepted": 1, "angle_from_the_leaving_atom": 79}]}, {"point": "the products' complex", "molecules": "Si₄H₁₀O₄ + SiH₄O₄ + 3 H₂O", "free_energy_at_25_C_kJ_per_mol": {"ωB97M-V": 31.1, "PBE0-D3(BJ)": 26.7, "r²SCAN-D4": 23.3, "LC-ωPBE-D3(BJ)": 33.2, "ωB97M-V in C-PCM": 29.4}, "energy_without_thermal_terms_by_ωB97M-V_kJ_per_mol": -27.3, "centre": "Si2", "centre's_charge": 1.94, "centre's_neighbours": [{"atoms": "Si2–O5", "group": "OH(Si), which leaves", "length_ang": 3.497, "bond_order": 0, "charge": -0.9, "hydrogen_bonds_accepted": 1}, {"atoms": "Si2–O1", "group": "OH", "length_ang": 1.635, "bond_order": 0.75, "charge": -0.91, "hydrogen_bonds_accepted": 0}, {"atoms": "Si2–O3", "group": "OH", "length_ang": 1.633, "bond_order": 0.76, "charge": -0.93, "hydrogen_bonds_accepted": 0}, {"atoms": "Si2–O4", "group": "OH", "length_ang": 1.636, "bond_order": 0.74, "charge": -0.91, "hydrogen_bonds_accepted": 0}, {"atoms": "Si2–O16", "group": "OH", "length_ang": 1.638, "bond_order": 0.74, "charge": -0.91, "hydrogen_bonds_accepted": 1}]}], "barrier": {"at_25_C_kJ_per_mol": {"ωB97M-V": 77.1, "PBE0-D3(BJ)": 78.3, "r²SCAN-D4": 71.6, "LC-ωPBE-D3(BJ)": 77.0, "ωB97M-V in C-PCM": 85.4}, "range_over_the_methods_kJ_per_mol": 13.8, "that_range_as_percent_of_ωB97M-V's_barrier": 18, "by_ωB97M-V_it_runs": "from the separate reactants to saddle 3", "its_parts_by_ωB97M-V_kJ_per_mol": {"energy_in_a_vacuum": -5.3, "the_continuum": 16.4, "zero_point_energy": 8.9, "thermal_enthalpy": -7.1, "minus_T_times_entropy": 64.2}, "the_same_rise_by_the_structures'_B3LYP-D4_kJ_per_mol": 80.8}, "rates": [{"celsius": 25, "barrier_by_ωB97M-V_kJ_per_mol": 77.1, "log10_of_the_rate_per_second_in_pure_water": {"ωB97M-V": -0.7, "PBE0-D3(BJ)": -0.9, "r²SCAN-D4": 0.3, "LC-ωPBE-D3(BJ)": -0.7, "ωB97M-V in C-PCM": -2.2}}, {"celsius": 80, "barrier_by_ωB97M-V_kJ_per_mol": 88.8, "log10_of_the_rate_per_second_in_pure_water": {"ωB97M-V": -0.3, "PBE0-D3(BJ)": -0.3, "r²SCAN-D4": 0.7, "LC-ωPBE-D3(BJ)": -0.3, "ωB97M-V in C-PCM": -1.4}}, {"celsius": 160, "barrier_by_ωB97M-V_kJ_per_mol": 105.9, "log10_of_the_rate_per_second_in_pure_water": {"ωB97M-V": 0.2, "PBE0-D3(BJ)": 0.3, "r²SCAN-D4": 1.2, "LC-ωPBE-D3(BJ)": 0.2, "ωB97M-V in C-PCM": -0.7}}], "another_path": {"mechanism": "associative: the centre takes a new group, and the bond breaks afterwards", "points": ["the reactants' complex", "saddle 1", "intermediate 1", "saddle 2", "intermediate 2", {"point": "saddle 5", "what": "Between the two ends of its descents, Si2–O5 breaks and H31 moves from O14 to O5.", "unstable_mode_per_cm": "392i", "that_mode_mostly_changes": ["O5–H31", "O14–H31"], "free_energy_at_25_C_kJ_per_mol": {"ωB97M-V": 78.2, "PBE0-D3(BJ)": 76.8, "r²SCAN-D4": 68.1, "LC-ωPBE-D3(BJ)": 75.4, "ωB97M-V in C-PCM": 84.7}, "energy_without_thermal_terms_by_ωB97M-V_kJ_per_mol": 12.2, "centre": "Si2", "centre's_charge": 1.87, "centre's_neighbours": [{"atoms": "Si2–O5", "group": "O(Si), which leaves", "length_ang": 1.897, "bond_order": 0.4, "charge": -0.93, "hydrogen_bonds_accepted": 1}, {"atoms": "Si2–O1", "group": "OH", "length_ang": 1.728, "bond_order": 0.62, "charge": -0.96, "hydrogen_bonds_accepted": 0, "angle_from_the_leaving_atom": 177}, {"atoms": "Si2–O3", "group": "OH", "length_ang": 1.68, "bond_order": 0.67, "charge": -0.88, "hydrogen_bonds_accepted": 0, "angle_from_the_leaving_atom": 85}, {"atoms": "Si2–O4", "group": "OH", "length_ang": 1.675, "bond_order": 0.71, "charge": -0.92, "hydrogen_bonds_accepted": 0, "angle_from_the_leaving_atom": 88}, {"atoms": "Si2–O13", "group": "OH", "length_ang": 1.686, "bond_order": 0.66, "charge": -0.88, "hydrogen_bonds_accepted": 1, "angle_from_the_leaving_atom": 85}], "other_changing_bonds": [{"atoms": "O5–H31", "length_ang": 1.266, "bond_order": 0.35}, {"atoms": "O14–H31", "length_ang": 1.154, "bond_order": 0.47}]}, "the products' complex"], "barrier_at_25_C_kJ_per_mol": {"ωB97M-V": 78.2, "PBE0-D3(BJ)": 76.8, "r²SCAN-D4": 68.6, "LC-ωPBE-D3(BJ)": 76.1, "ωB97M-V in C-PCM": 85.4}}, "net_reaction": {"about": "That bond's reaction with the neutral reagent, between separate molecules in the continuum with no explicit water, each at 1 mol/L but for water, which is pure. Against eight measured equilibria, ωB97M-V's net reactions are 28 kJ/mol (109%) too favourable for the four in which HF replaces a borate's OH, and 6 (47%) off on average for the rest.", "smiles": "O + O[Si](O)(O)O[Si](O[SiH3])(O[SiH3])O[SiH3] >> O[Si](O)(O)O + O[Si](O[SiH3])(O[SiH3])O[SiH3]", "free_energy_at_25_C_kJ_per_mol": {"ωB97M-V": 4.6, "PBE0-D3(BJ)": 4.4, "r²SCAN-D4": 3.6, "LC-ωPBE-D3(BJ)": 7.8, "CCSD(T)": 3.6, "ωB97M-V in C-PCM": 3.4}, "energy_without_thermal_terms_by_ωB97M-V_kJ_per_mol": 29.7}, "other_saddles_or_held_points": {"about": "These are the structures' own B3LYP-D4 energies, with no thermal terms, above the reactants' complex. None is on the paths above.", "list": [{"between": ["the products' complex", "intermediate 1"], "is_a_saddle": true, "energy_kJ_per_mol": 91.0, "changing_bonds_ang": ["O–H 1.55", "O–H 1.02", "O–H 1.18", "O–H 1.57", "O–H 1.24"]}]}, "starts_in_the_search": 10064, "series": ["Si(OH)₃ bound to another Si through O, in which what changes is the group that leaves", "Si(OH)₃–OSi(OSiH₃)₃ with each etchant"], "structures_ang": {"the separate cluster": ["O 2.499 -1.456 -1.945", "Si 1.397 -1.575 -0.750", "O 0.870 -3.108 -0.908", "O 1.993 -1.233 0.736", "O 0.191 -0.495 -0.931", "Si -0.558 0.722 -0.145", "O -1.749 1.291 -1.069", "Si -3.353 1.244 -1.456", "O 0.498 1.913 0.140", "Si 2.086 2.360 0.155", "O -1.168 0.174 1.251", "Si -1.183 -1.044 2.364", "H 2.962 -0.613 -2.066", "H 0.193 -3.432 -0.294", "H 2.724 -1.757 1.095", "H -3.588 0.164 -2.443", "H -4.153 0.990 -0.234", "H -3.715 2.553 -2.042", "H 2.843 1.537 -0.818", "H 2.160 3.789 -0.225", "H 2.641 2.169 1.515", "H -0.151 -0.790 3.395", "H -0.915 -2.336 1.688", "H -2.525 -1.067 2.987"], "the reactants' complex": ["O -1.949 -0.943 -1.274", "Si -1.571 -1.618 0.158", "O -2.909 -1.680 1.094", "O -0.942 -3.112 0.013", "O -0.523 -0.665 0.979", "Si -0.034 0.856 1.232", "O 1.534 0.816 1.608", "Si 2.917 1.697 1.824", "O -0.214 1.743 -0.124", "Si -1.413 2.558 -0.938", "O -0.900 1.526 2.422", "Si -2.155 1.333 3.480", "O 2.696 -1.374 -0.400", "O 0.032 -0.958 -3.105", "O 1.055 -3.126 -1.807", "O 1.838 0.713 -1.996", "H -1.264 -0.919 -1.993", "H -3.674 -2.189 0.789", "H -0.207 -3.234 -0.643", "H 2.874 2.358 3.149", "H 4.058 0.759 1.758", "H 3.026 2.718 0.756", "H -1.319 2.196 -2.368", "H -1.191 4.011 -0.767", "H -2.733 2.180 -0.385", "H -3.438 1.471 2.753", "H -2.076 -0.005 4.112", "H -2.037 2.391 4.507", "H 2.247 -1.211 0.444", "H 2.172 -2.083 -0.836", "H 0.698 -0.278 -2.811", "H -0.143 -0.789 -4.043", "H 0.724 -2.471 -2.469", "H 1.335 -3.909 -2.305", "H 2.226 0.015 -1.413", "H 1.258 1.223 -1.403"], "saddle 1": ["O -0.738 1.812 -1.332", "Si -0.060 1.536 0.163", "O 0.197 2.869 1.106", "O 0.943 0.260 0.303", "O -1.389 0.871 0.961", "Si -1.674 -0.626 1.504", "O -1.515 -1.732 0.322", "Si -0.418 -2.550 -0.598", "O -3.205 -0.701 2.036", "Si -4.652 -1.429 1.730", "O -0.693 -0.998 2.743", "Si 0.804 -0.776 3.396", "O 2.694 1.165 -3.031", "O 1.663 2.580 -0.918", "O 3.344 -0.283 -0.794", "O 0.146 0.576 -3.657", "H -1.685 1.599 -1.353", "H -0.357 2.883 1.901", "H 1.842 0.179 -0.100", "H -1.058 -3.825 -1.000", "H -0.084 -1.776 -1.813", "H 0.808 -2.839 0.178", "H -5.120 -1.075 0.368", "H -4.513 -2.901 1.836", "H -5.619 -0.940 2.738", "H 0.735 -1.256 4.796", "H 1.818 -1.564 2.661", "H 1.167 0.660 3.388", "H 1.812 0.898 -3.405", "H 3.189 1.587 -3.748", "H 2.396 2.749 -0.307", "H 2.071 2.121 -1.694", "H 4.102 0.119 -0.345", "H 3.277 0.187 -1.656", "H -0.034 -0.371 -3.548", "H -0.197 0.992 -2.832"], "intermediate 1": ["O -0.743 1.811 -1.359", "Si -0.005 1.561 0.127", "O 0.133 2.879 1.132", "O 0.924 0.221 0.320", "O -1.379 0.880 0.898", "Si -1.632 -0.607 1.460", "O -1.459 -1.749 0.310", "Si -0.357 -2.508 -0.650", "O -3.170 -0.710 1.984", "Si -4.523 -1.627 1.770", "O -0.666 -0.951 2.723", "Si 0.849 -0.755 3.339", "O 2.649 1.213 -2.855", "O 1.610 2.438 -0.735", "O 3.387 -0.328 -0.685", "O 0.167 0.652 -3.693", "H -1.680 1.562 -1.340", "H -0.550 2.894 1.818", "H 1.848 0.124 -0.011", "H -0.979 -3.784 -1.081", "H -0.056 -1.698 -1.851", "H 0.887 -2.804 0.094", "H -5.001 -1.514 0.371", "H -4.232 -3.049 2.075", "H -5.559 -1.118 2.697", "H 0.799 -1.239 4.741", "H 1.838 -1.562 2.590", "H 1.242 0.672 3.336", "H 3.165 1.724 -3.496", "H 1.803 0.950 -3.308", "H 2.004 2.038 -1.564", "H 1.485 3.383 -0.915", "H 4.135 0.083 -0.226", "H 3.300 0.169 -1.529", "H -0.028 -0.295 -3.626", "H -0.205 1.045 -2.866"], "saddle 2": ["O -1.480 -1.891 -0.493", "Si -1.208 -1.447 1.189", "O -1.706 -3.030 1.687", "O 0.337 -1.684 1.798", "O -0.675 0.127 0.564", "Si 0.806 0.737 0.389", "O 1.756 -0.263 -0.500", "Si 2.815 -1.514 -0.251", "O 1.529 1.071 1.804", "Si 1.550 0.660 3.401", "O 0.678 2.124 -0.443", "Si 1.155 2.984 -1.761", "O -2.611 1.601 -0.703", "O -1.650 1.110 -3.181", "O -0.319 -1.001 -2.416", "O -2.484 -0.726 2.002", "H -1.721 -2.821 -0.634", "H -2.662 -3.143 1.776", "H 0.463 -2.526 2.256", "H 2.127 -2.805 -0.478", "H 3.902 -1.362 -1.247", "H 3.381 -1.458 1.114", "H 2.373 -0.547 3.633", "H 0.177 0.461 3.917", "H 2.171 1.803 4.115", "H 0.033 3.852 -2.180", "H 2.323 3.825 -1.404", "H 1.529 2.068 -2.864", "H -2.515 2.521 -0.417", "H -2.077 1.363 -2.319", "H -2.380 0.891 -3.779", "H 0.548 -0.691 -2.088", "H -0.931 -1.447 -1.421", "H -0.811 -0.185 -2.759", "H -2.514 0.237 1.905", "H -1.913 1.105 -0.209"], "intermediate 2": ["O -2.893 -2.281 1.337", "Si -1.919 -1.144 0.437", "O -0.718 -2.266 0.053", "O -3.182 -0.841 -0.635", "O -0.922 0.098 -0.400", "Si 0.632 0.037 -0.799", "O 1.592 -0.348 0.482", "Si 2.092 -1.715 1.278", "O 1.076 1.532 -1.257", "Si 2.306 2.505 -1.747", "O 0.960 -0.975 -2.029", "Si 0.421 -2.342 -2.778", "O 1.623 1.942 2.158", "O -1.758 2.677 -0.281", "O -1.722 -0.234 1.874", "O -0.953 2.143 2.115", "H -3.436 -2.854 0.781", "H -0.870 -3.146 0.421", "H -2.929 -0.238 -1.348", "H 3.414 -1.386 1.862", "H 1.157 -2.053 2.374", "H 2.236 -2.849 0.341", "H 3.198 2.802 -0.599", "H 3.090 1.842 -2.818", "H 1.719 3.763 -2.259", "H 0.860 -3.561 -2.064", "H 1.036 -2.340 -4.128", "H -1.052 -2.327 -2.927", "H 1.771 1.185 1.553", "H 2.119 2.682 1.774", "H -2.725 2.748 -0.318", "H -1.552 1.727 -0.481", "H -1.256 1.143 2.060", "H -2.226 -0.587 2.622", "H -1.255 2.522 1.218", "H 0.068 2.137 2.129"], "saddle 3": ["O -2.022 -2.372 1.594", "Si -1.238 -1.122 0.691", "O -0.117 -2.195 0.071", "O -2.594 -0.673 -0.205", "O -0.299 0.155 -0.340", "Si 1.193 -0.040 -1.011", "O 2.288 -0.517 0.085", "Si 2.766 -1.755 1.064", "O 1.642 1.426 -1.539", "Si 2.400 2.830 -1.126", "O 1.150 -1.020 -2.296", "Si 0.536 -2.437 -2.879", "O -3.644 1.861 -0.254", "O -1.058 2.449 -0.214", "O -0.853 -0.155 2.016", "O -0.080 2.444 2.267", "H -2.792 -2.109 2.118", "H -0.219 -3.107 0.375", "H -3.353 -1.251 -0.038", "H 4.159 -1.452 1.469", "H 1.918 -1.828 2.274", "H 2.742 -3.045 0.338", "H 2.324 3.038 0.340", "H 3.821 2.761 -1.543", "H 1.727 3.944 -1.831", "H 1.114 -3.601 -2.174", "H 0.934 -2.495 -4.307", "H -0.941 -2.452 -2.791", "H -4.127 2.016 0.572", "H -3.355 0.916 -0.214", "H -2.055 2.401 -0.186", "H -0.689 1.259 -0.309", "H -0.273 1.474 2.234", "H -1.137 -0.532 2.861", "H -0.750 2.665 0.710", "H 0.883 2.516 2.177"], "intermediate 3": ["O -0.283 -2.835 -0.787", "Si -0.626 -2.023 0.628", "O -1.180 -3.346 1.566", "O 0.653 -1.555 1.595", "O -0.054 -0.439 -0.401", "Si 1.037 0.729 0.034", "O 2.538 0.127 0.053", "Si 3.504 -1.108 0.573", "O 0.633 1.405 1.441", "Si 0.348 1.179 3.051", "O 0.948 1.872 -1.106", "Si 1.453 2.430 -2.572", "O -2.644 1.462 0.513", "O -2.606 1.994 -2.148", "O -1.081 -0.138 -2.691", "O -2.083 -1.206 0.736", "H -0.550 -3.766 -0.767", "H -0.549 -4.064 1.712", "H 0.758 -2.061 2.412", "H 3.060 -2.400 0.006", "H 4.865 -0.800 0.071", "H 3.538 -1.170 2.051", "H 1.482 0.472 3.687", "H -0.909 0.432 3.266", "H 0.220 2.531 3.644", "H 0.287 3.021 -3.267", "H 2.490 3.467 -2.362", "H 2.015 1.318 -3.374", "H -3.516 1.573 0.919", "H -2.635 1.872 -1.163", "H -2.090 2.802 -2.291", "H -1.650 -0.881 -2.946", "H -1.687 0.647 -2.577", "H -0.491 -0.351 -1.338", "H -2.759 -1.692 1.231", "H -2.437 0.500 0.603"], "saddle 4": ["O -0.285 -2.933 -0.649", "Si -0.670 -2.211 0.787", "O -1.181 -3.496 1.742", "O 0.616 -1.605 1.632", "O -0.074 -0.406 -0.446", "Si 0.981 0.757 0.008", "O 2.494 0.173 0.062", "Si 3.464 -1.074 0.535", "O 0.562 1.405 1.428", "Si 0.292 1.183 3.037", "O 0.934 1.947 -1.094", "Si 1.446 2.533 -2.544", "O -2.691 1.336 0.467", "O -2.583 2.034 -2.163", "O -1.279 -0.259 -2.741", "O -2.079 -1.337 0.825", "H -0.554 -3.862 -0.705", "H -0.550 -4.213 1.901", "H 0.797 -2.047 2.474", "H 3.018 -2.351 -0.063", "H 4.824 -0.756 0.034", "H 3.511 -1.181 2.010", "H 1.434 0.481 3.668", "H -0.959 0.428 3.268", "H 0.161 2.533 3.635", "H 0.386 3.420 -3.078", "H 2.697 3.305 -2.354", "H 1.691 1.417 -3.488", "H -3.585 1.397 0.834", "H -2.631 1.839 -1.191", "H -2.028 2.825 -2.238", "H -1.745 0.616 -2.662", "H -0.675 -0.170 -3.494", "H -0.518 -0.360 -1.353", "H -2.786 -1.757 1.338", "H -2.434 0.390 0.578"], "the products' complex": ["O 2.732 -3.362 0.867", "Si 1.778 -2.126 0.382", "O 2.375 -0.848 1.204", "O 0.234 -2.507 0.769", "O 0.663 1.184 0.541", "Si -0.842 0.868 1.074", "O -1.506 -0.356 0.207", "Si -2.876 -0.612 -0.707", "O -1.818 2.150 0.943", "Si -2.081 3.717 0.500", "O -0.703 0.411 2.613", "Si -0.767 -0.757 3.777", "O 0.994 1.532 -2.044", "O 3.367 0.104 -2.184", "O -0.208 -0.762 -2.777", "O 1.824 -1.858 -1.234", "H 2.586 -4.244 0.496", "H 1.905 0.001 1.035", "H -0.470 -1.893 0.479", "H -2.969 0.402 -1.780", "H -2.779 -1.976 -1.264", "H -4.063 -0.507 0.175", "H -2.411 4.505 1.709", "H -3.216 3.750 -0.450", "H -0.863 4.263 -0.145", "H -1.249 -0.122 5.024", "H 0.586 -1.317 3.988", "H -1.703 -1.828 3.362", "H 0.682 2.346 -2.468", "H 0.466 0.782 -2.430", "H 2.650 0.778 -2.166", "H 4.028 0.419 -1.548", "H 0.435 -1.285 -2.245", "H -0.062 -1.043 -3.693", "H 2.487 -1.192 -1.574", "H 0.792 1.385 -0.434"], "saddle 5": ["O 2.242 -2.788 1.586", "Si 1.427 -1.681 0.540", "O -0.133 -2.200 0.885", "O 2.180 -2.265 -0.837", "O 0.564 -0.389 -0.547", "Si -1.027 -0.023 -0.566", "O -1.926 -1.204 -1.213", "Si -2.054 -2.841 -1.381", "O -1.188 1.287 -1.510", "Si -1.514 2.896 -1.609", "O -1.570 0.383 0.917", "Si -2.148 -0.318 2.300", "O 2.056 -0.357 1.373", "O 2.082 1.100 -1.703", "O 0.859 2.046 1.794", "O 2.116 3.219 -0.270", "H 2.280 -3.697 1.259", "H -0.182 -2.918 1.530", "H 1.856 -1.886 -1.666", "H -2.564 -3.472 -0.145", "H -0.759 -3.438 -1.777", "H -3.037 -3.063 -2.470", "H -2.863 3.085 -2.193", "H -0.500 3.526 -2.485", "H -1.464 3.510 -0.261", "H -3.086 0.659 2.904", "H -1.044 -0.575 3.250", "H -2.875 -1.570 1.994", "H 1.280 1.156 1.676", "H 2.653 -0.619 2.090", "H 1.344 0.393 -1.167", "H 2.095 1.994 -1.195", "H -0.080 1.894 1.596", "H 1.756 1.279 -2.601", "H 1.630 3.982 -0.617", "H 1.596 2.894 0.517"]}, "run_times": ["search by a learned potential (OrbMol-v2) plus a model of solvation (36 atoms): 1,065 s on 32 vCPUs (AMD EPYC).", "convergence of saddles, with the descents to their ends, by B3LYP-D4 in C-PCM water, in PySCF, 6 runs (36 atoms): 1,595 to 1,829 s each on 16 vCPUs (AMD EPYC).", "relaxation of the lowest candidates by B3LYP-D4 in C-PCM water, in PySCF, 6 runs (24 to 36 atoms): 540 to 1,277 s each on 16 vCPUs (AMD EPYC, Intel Xeon).", "vibrations by B3LYP-D4 in C-PCM water, in PySCF, 21 runs (24 to 36 atoms): 475 to 1,432 s each on 32 vCPUs (AMD EPYC, Intel Xeon).", "def2-TZVPD single points in PySCF, in four functionals in SMD water, and in ωB97M-V also in C-PCM and a vacuum, 11 runs (36 atoms): 1,028 to 2,605 s each on 8 vCPUs (AMD EPYC, Intel Xeon).", "search by a learned potential (OrbMol-v2) plus a model of solvation, 3 runs (12 to 24 atoms): 213 to 505 s each on 16 vCPUs (AMD EPYC).", "relaxation of the lowest candidates by B3LYP-D4 in C-PCM water, in PySCF, 3 runs (3 to 12 atoms): 17 to 133 s each on 4 vCPUs (AMD EPYC).", "vibrations by B3LYP-D4 in C-PCM water, in PySCF, 3 runs (3 to 12 atoms): 7 to 235 s each on 4 vCPUs (AMD EPYC, Intel Xeon).", "search by a learned potential (OrbMol-v2) plus a model of solvation, 2 runs (3 to 9 atoms): 10 to 208 s each on 4 vCPUs (AMD EPYC).", "relaxation of the lowest candidates by B3LYP-D4 in C-PCM water, in PySCF (18 atoms): 395 s on 8 vCPUs (AMD EPYC).", "vibrations by B3LYP-D4 in C-PCM water, in PySCF (18 atoms): 315 s on 16 vCPUs (AMD EPYC).", "def2-TZVPD single points in PySCF, in four functionals in SMD water, and in ωB97M-V also in C-PCM and a vacuum, 5 runs (3 to 24 atoms): 18 to 1,009 s each on 4 vCPUs (AMD EPYC, Intel Xeon)."]}